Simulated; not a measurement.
{"formula": "Mn3GeBr8", "space_group": "R-3m", "property": "band gap and magnetic moments under pressure", "method": {"name": "r²SCAN+U+rVV10 (U = 1.7 eV on Mn), from cells of slightly less and more volume with the shape and atoms relaxed, at 0 K", "program": "dft", "known_error": "In our tests of r²SCAN on nine mostly stiff crystals without moments, the gap's dE/d ln V was on average 1.0 eV from the measured one and its dE/dP 7 meV per GPa, though a soft crystal's error per GPa can be many times that, and those tests say nothing of a magnet's slopes."}, "notes": ["Its molecules, chains or layers are only weakly bound to one another, so the modulus, and any slope per GPa, is rough.", "The remaining notes are on the crystal's structure and ground state.", "In our tests on five chlorides and bromides, the gap in r²SCAN with a U was up to 1.5 eV too narrow.", "r²SCAN+U+rVV10 can choose the wrong magnetic order, or give one to a crystal that really has none."], "caution": "Some of these results are doubtful; see the notes after them.", "structure": {"cell": {"a": 7.806, "c": 18.801}, "sites": [["Mn", "9d", 0.5, 0, 0.5], ["Ge", "3b", 0, 0, 0.5], ["Br", "6c", 0, 0, 0.2469], ["Br", "18h", 0.1615, 0.8385, 0.0848]], "relaxed_in": "r²SCAN+U+rVV10 (U = 1.7 eV on Mn)", "starting_structure": "a calculated one from the Alexandria database"}, "values": {"gap_slope_with_pressure_meV_per_GPa": -44.7, "gap_slope_with_log_volume_eV": 0.86, "least_direct_gap_slope_with_log_volume_eV": 1.9, "log_moment_slope_with_log_volume": 0.02, "hydrostatic_bulk_modulus_GPa": 19.3}, "ground_state": {"method": "r²SCAN+U+rVV10", "program": "dft", "energy_above_hull_meV_per_atom": 7, "band_gap_eV": 3.23, "magnetic_order": "antiferromagnetic"}, "notes_on_the_results": {"notes": ["With 2% less and more volume (steps of 0.02 in ln V), and the shape and atoms relaxed, in the same magnetic order, the pressure changes by +0.42 and −0.35 GPa, which is a bulk modulus of 19.3 GPa. Each 1% of volume changes a by 0.18% and c by 0.64%.", "The r²SCAN+U+rVV10 gap changes by −20 meV when squeezed and by +15 meV when stretched, so dE/d ln V is 0.86 eV and dE/dP is −44.7 meV per GPa.", "The least direct gap changes by −39 meV when squeezed and by +36 meV when stretched, so its dE/d ln V is 1.90 eV and its dE/dP is −98.1 meV per GPa.", "The integral of the spin density's size, which is 1.25 μB per atom, changes by −0.03% when squeezed and by +0.03% when stretched, so d ln m/d ln V is 0.02.", "A slope of under 1 eV in the volume is within the method's error, so even its sign is unsure.", "The remaining notes are on the crystal's structure and ground state.", "The crystal's relaxation began in space group C2/m with 12 atoms in the primitive cell, and ended within 0.03 Å of the higher symmetry of space group R-3m."]}, "run_times": {"this_property": ["r²SCAN+U+rVV10 relaxation in a fixed cell, 9 runs (24 atoms, 64 k-points, spin-polarised): from 32 s (1 step) to 60 s (4 steps) on 16 vCPUs (Intel Xeon), summing to 6.8 min.", "r²SCAN+U+rVV10 single point with band energies, 3 runs (24 atoms, 64 k-points, bands at 32 k-points, spin-polarised): 50 to 60 s each on 16 vCPUs (Intel Xeon), summing to 2.7 min.", "Together these used 2.5 vCPU-hours."]}}